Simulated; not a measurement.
{"formula": "Th2Ga", "space_group": "I4/mcm", "property": "electric field gradients and quadrupole couplings", "method": {"name": "r²SCAN", "program": "dft", "known_error": "In our tests on 74 crystals, 83 quadrupole couplings of various elements lay typically 10% from the measured ones, and within 25% four times in five, though small ones can be far off."}, "notes": ["The gradients are for atoms at rest. Vzz is the tensor's principal value of largest size. A coupling is the size of eQVzz/h, for the isotope's tabulated quadrupole moment Q (Stone, IAEA, INDC(NDS)-0833, 2021).", "Spin–orbit coupling is left out, which can move the gradients at and beside Th. In our tests it moved some heavy elements' by next to nothing, and Bi's in Bi₂Se₃ by over half.", "We haven't compared a gradient at Th with measurement, so the known error doesn't cover it."], "caution": "Some of these results are doubtful; see the notes after them.", "structure": {"cell": {"a": 7.546, "c": 5.848}, "sites": [["Th", "8h", 0.1585, 0.6585, 0], ["Ga", "4a", 0, 0, 0.25]], "relaxed_in": "r²SCAN", "starting_structure": "a measured one from the Crystallography Open Database"}, "values": {"sites": {"Th": {"Vzz_1e21_V_per_m2": -46.5, "asymmetry": 0.19, "isotope": "229Th", "quadrupole_coupling_size_MHz": 3500, "highest_NQR_line_MHz": 1042}, "Ga": {"Vzz_1e21_V_per_m2": 6.47, "asymmetry": 0.0, "Vzz_axis": "along c (towards a neighbouring Ga)", "isotope": "69Ga", "quadrupole_coupling_size_MHz": 26.7, "highest_NQR_line_MHz": 13.4}}}, "ground_state": {"method": "r²SCAN", "program": "dft", "energy_above_hull_meV_per_atom": 0, "magnetic_order": "none"}, "notes_on_the_results": {"notes": ["By Löwdin's projections, Ga's p orbital along the axis of Vzz holds 0.66 electrons, and the two across it 0.80 each on average. These counts move charge from anions to cations, so they compare only between sites with like neighbours, and to about 0.03 electron. In our tests an imbalance of under 0.2 electron followed the gradient poorly.", "At Th, a coarser mesh of k-points may change the gradient by up to a quarter, or by 0.04 × 10²¹ V/m² where it is small."]}, "run_times": {"this_property": ["r²SCAN single point with electric field gradients (6 atoms, 14×14×14 k-mesh): 10 s on 16 vCPUs (AMD EPYC).", "r²SCAN single point with electric field gradients (6 atoms, 11×11×11 k-mesh): 42 s on 4 vCPUs (Intel Xeon).", "r²SCAN single point (6 atoms, 9×9×9 k-mesh): 38 s on 4 vCPUs (Intel Xeon).", "Together these used 8.0 vCPU-minutes."]}}